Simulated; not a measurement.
{"formula": "Sr2CaMg3Sn4", "space_group": "P-4m2", "property": "Mössbauer parameters", "of": {"nucleus": "119Sn"}, "method": {"name": "r²SCAN", "program": "dft", "known_error": "In our tests its isomer shifts missed 27 measured ones by 0.12 mm/s on average, and its splittings were typically a quarter off, and too large for tin(II)."}, "notes": ["The parameters are for atoms at rest. Velocities are for the γ ray of 23.87 keV. The splitting has the sign of eQVzz, for the excited level's tabulated quadrupole moment Q of −132 mb (Stone, IAEA, INDC(NDS)-0833, 2021). A site's number counts its element's sites in the structure's order.", "The isomer shift is against CaSnO₃ or SnO₂, from the density at the nucleus by a straight line that is fitted to the measured shifts of 27 sites. How well it ranks similar crystals hasn't been tested.", "Spin–orbit coupling is left out, which can move the gradients at and beside Sn. In our tests it moved some heavy elements' by next to nothing, and Bi's in Bi₂Se₃ by over half.", "Where the asymmetry is near 1, the signs and Vzz's axis say little."], "structure": {"cell": {"a": 4.88, "c": 12.452}, "sites": [["Sr", "2g", 0, 0.5, 0.2626], ["Ca", "1a", 0, 0, 0], ["Mg", "1b", 0.5, 0.5, 0], ["Mg", "2g", 0, 0.5, 0.6326], ["Sn", "1c", 0.5, 0.5, 0.5], ["Sn", "1d", 0, 0, 0.5], ["Sn", "2g", 0, 0.5, 0.8526]], "relaxed_in": "r²SCAN", "starting_structure": "a calculated one from the Alexandria database"}, "values": {"sites": {"Sn1": {"isomer_shift_mm_per_s": 2.25, "quadrupole_splitting_mm_per_s": 1.8, "Vzz_1e21_V_per_m2": -21.8, "asymmetry": 0, "Vzz_axis": "along c"}, "Sn2": {"isomer_shift_mm_per_s": 2.28, "quadrupole_splitting_mm_per_s": 2.03, "Vzz_1e21_V_per_m2": -24.4, "asymmetry": 0, "Vzz_axis": "along c"}, "Sn3": {"isomer_shift_mm_per_s": 1.83, "quadrupole_splitting_mm_per_s": 0.86, "Vzz_1e21_V_per_m2": -9.25, "asymmetry": 0.89, "Vzz_axis": "at right angles to c"}}, "mean_isomer_shift_mm_per_s": 2.05}, "ground_state": {"method": "r²SCAN", "program": "dft", "energy_above_hull_meV_per_atom": 93, "magnetic_order": "none"}, "notes_on_the_results": {"notes": ["By Löwdin's projections, Sn1's valence shell holds 1.63 s and 3.29 p electrons, of which the p orbital along the axis of Vzz holds 1.36 electrons, and the two across it 0.97 each on average; Sn2's valence shell holds 1.63 s and 3.27 p electrons, of which the p orbital along the axis of Vzz holds 1.36 electrons, and the two across it 0.95 each on average; Sn3's valence shell holds 1.48 s and 3.89 p electrons, of which the p orbital along the axis of Vzz holds 1.32 electrons, and the two across it 1.28 each on average. These counts move charge from anions to cations, so they compare only between sites with like neighbours, and to about 0.03 electron. In our tests such counts followed large changes of a gradient, but not always those of about 10%. In a few test crystals an s electron was worth about +3.6 mm/s of shift, and a p electron −0.4."]}, "run_times": {"this_property": ["r²SCAN single point with electric field gradients, 2 runs (10 atoms): 12 s (648 k-points) and 25 s (1,352 k-points) on 16 vCPUs (AMD EPYC).", "r²SCAN single point (10 atoms, 294 k-points): 26 s on 4 vCPUs (AMD EPYC).", "Together these used 12 vCPU-minutes."]}}